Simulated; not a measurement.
{"formula": "Ta4Nb5In", "space_group": "P4/mmm", "property": "relaxed structure and formation energy", "method": {"name": "r²SCAN", "program": "dft", "known_error": "On alloys and other crystals with few anions or none in our tests, it missed measured formation enthalpies by 0.05 eV per atom and volumes by 1.5% on average. Its competing phases and elements may have used any of our builds. Put on one zero, their energies agreed within 0.13 meV per atom in nine of ten, but about one magnetic run in fifty ended in another state."}, "notes": ["A learned potential took the relaxation's first steps, and DFT finished it. No distortion of lower symmetry was looked for, except any that an order of spins or orbitals brings, so the crystal may be unstable against one.", "The values with spin–orbit coupling rest on a further run, with no atom moved. All the others leave it out.", "The hull is built from a list of measured and predicted phases of these elements, in the same method. Most of those were relaxed by a learned potential and then loosely by DFT, which in a few left the potential's cell as it was.", "In our tests the cohesive energies of 22 transition metals missed by 0.4 eV per atom on average, and a compound carries its elements' errors in proportion.", "The states at the Fermi level are averaged over about 0.1 eV.", "A label such as Ta1 counts that element's sites, in the structure's order.", "The formation energy is relative to bcc Ta, bcc Nb and tetragonal In.", "Our list of phases has no other structure of this formula, so none was compared."], "values": {"formation_energy_eV_per_atom": -0.012, "energy_above_hull_meV_per_atom": 37, "cohesive_energy_eV_per_atom": 6.65, "band_gap_eV": 0.0, "states_at_fermi_level_per_eV_per_atom": 0.99, "unenhanced_sommerfeld_coefficient_mJ_per_K2_per_mol_of_atoms": 2.33, "density_g_per_cm3": 11.79, "volume_Å3_per_atom": 18.36, "magnetic_order": "none", "formation_energy_with_spin_orbit_eV_per_atom": -0.014, "band_gap_with_spin_orbit_eV": 0.0, "states_at_fermi_level_with_spin_orbit_per_eV_per_atom": 0.99, "dimensions_of_bonding": 3, "is_polar": false, "nearest_neighbours_Å": {"Ta–Nb": 2.82, "Nb–In": 2.94}, "neighbours": {"Ta1": "8 Nb (4 at 2.86 and 4 at 2.91 Å) and 6 Ta (1 at 3.21, 1 at 3.28 and 4 at 3.36 Å)", "Ta2": "8 Nb (4 at 2.82 and 4 at 2.86 Å), 1 In at 3.27 Å and 5 Ta (1 at 3.28 and 4 at 3.36 Å)", "Nb1": "8 Ta at 2.86 Å and 6 Nb (2 at 3.28 and 4 at 3.36 Å)", "Nb2": "8 Ta (4 at 2.86 and 4 at 2.91 Å) and 6 Nb (1 at 3.12, 1 at 3.28 and 4 at 3.36 Å)", "Nb3": "4 Ta at 2.82 Å, 4 In at 2.94 Å and 6 Nb (1 at 3.12, 4 at 3.36 and 1 at 3.49 Å)", "In": "8 Nb at 2.94 Å, 2 Ta at 3.27 Å and 4 In at 3.36 Å"}, "lowest_mixture_of_other_formulas": [{"formula": "TaNb6In", "space_group": "Pm-3", "share_of_atoms": 0.533, "formation_energy_eV_per_atom": -0.064, "structure_is_from": "OQMD"}, {"formula": "Ta", "space_group": "P-42_1m", "share_of_atoms": 0.333, "formation_energy_eV_per_atom": -0.01, "lies_below_the_elements_reference": true, "structure_is_from": "the Materials Project"}, {"formula": "Nb3In", "space_group": "P4/mmm", "share_of_atoms": 0.133, "formation_energy_eV_per_atom": -0.085, "structure_is_from": "Alexandria"}], "energy_above_that_mixture_meV_per_atom": 37}, "structure": {"cell": {"a": 3.356, "c": 16.293}, "sites": [["Ta", "2g", 0, 0, 0.0984], ["Ta", "2g", 0, 0, 0.2995], ["Nb", "1c", 0.5, 0.5, 0], ["Nb", "2h", 0.5, 0.5, 0.2015], ["Nb", "2h", 0.5, 0.5, 0.393], ["In", "1b", 0, 0, 0.5]], "relaxed_in": "r²SCAN", "before_relaxation": {"source": "a calculated one from the Alexandria database", "space_group": "P4/mmm", "cell": {"a": 3.371, "c": 16.352}, "sites": [["Ta", "2g", 0, 0, 0.0984], ["Ta", "2g", 0, 0, 0.299], ["Nb", "1c", 0.5, 0.5, 0], ["Nb", "2h", 0.5, 0.5, 0.2006], ["Nb", "2h", 0.5, 0.5, 0.3926], ["In", "1b", 0, 0, 0.5]]}}, "notes_on_the_results": {"notes": ["No lower state came from starting with parallel or opposed spins."]}, "run_times": {"relaxation_and_ground_state": ["The learned potential PET-MAD, first guess at the structure, which DFT may not use (10 atoms): 13 s on 4 vCPUs (AMD EPYC).", "r²SCAN single point, 16 runs (10 atoms): from 8 s (256 k-points, light settings) to 31 s (256 k-points, spin-polarised, light settings) on 4 vCPUs (AMD EPYC), summing to 4.8 min.", "r²SCAN single point, 4 runs (20 atoms, 128 k-points, spin-polarised, light settings): 12 to 19 s each on 16 vCPUs (AMD EPYC), summing to 61 s.", "r²SCAN relaxation, 2 runs (10 atoms, 6 steps): 12 s (256 k-points) and 14 s (484 k-points) on 16 vCPUs (AMD EPYC).", "r²SCAN single point with band energies (10 atoms, 288 k-points, bands at 141 k-points): 12 s on 16 vCPUs (AMD EPYC).", "r²SCAN single point with density of states (10 atoms, 98 k-points, 784-point k-mesh for the density of states): 17 s on 4 vCPUs (AMD EPYC).", "r²SCAN+SOC single point with density of states (10 atoms, 98 k-points, 784-point k-mesh for the density of states): 17 s on 16 vCPUs (AMD EPYC).", "Together these used 52 vCPU-minutes."]}}